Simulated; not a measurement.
{"formula": "Cs2MnBr5", "space_group": "P4/mmm", "property": "electric field gradients and quadrupole couplings", "method": {"name": "r²SCAN+U+rVV10 (U = 1.7 eV on Mn)", "program": "dft", "known_error": "In our tests on 74 crystals, none a known magnet or with a U, 83 quadrupole couplings lay typically 10% from the measured ones, but small ones can be far off, and in four salts with nearly degenerate d orbitals Fe's Mössbauer splittings were mostly 1.6 to 3 times too large."}, "notes": ["The gradients are for atoms at rest. Vzz is the tensor's principal value of largest size. A coupling is the size of eQVzz/h, for the isotope's tabulated quadrupole moment Q (Stone, IAEA, INDC(NDS)-0833, 2021). A site's number counts its element's sites in the structure's order.", "The gradients are those of the magnetic state, whose order, uneven filling of the orbitals or slight distortion can give a site a gradient or an asymmetry that the structure's symmetry forbids. Where it makes a site's atoms differ, the largest is given. An NQR line leaves out the hyperfine field of that order, which would split it.", "The remaining notes are on the crystal's structure and ground state.", "In our tests on five chlorides and bromides, the gap in r²SCAN with a U was up to 1.5 eV too narrow.", "r²SCAN+U+rVV10 can choose the wrong magnetic order, or give one to a crystal that really has none."], "caution": "The crystal's structure or ground state is in some doubt; see the notes after the results.", "values": {"sites": {"Cs": {"Vzz_1e21_V_per_m2": 7.05, "asymmetry": 0.0, "isotope": "133Cs", "quadrupole_coupling_size_MHz": 0.585, "highest_NQR_line_MHz": 0.125}, "Mn": {"Vzz_1e21_V_per_m2": -1.39, "asymmetry": 0.0, "isotope": "55Mn", "quadrupole_coupling_size_MHz": 11.1, "highest_NQR_line_MHz": 3.33}, "Br1": {"Vzz_1e21_V_per_m2": 20.3, "asymmetry": 0.0, "Vzz_axis": "along c (towards a neighbouring Mn)", "isotope": "79Br", "quadrupole_coupling_size_MHz": 152, "highest_NQR_line_MHz": 75.9}, "Br2": {"Vzz_1e21_V_per_m2": 33.2, "asymmetry": 0.17, "Vzz_axis": "at right angles to c (towards a neighbouring Mn)", "isotope": "79Br", "quadrupole_coupling_size_MHz": 248, "highest_NQR_line_MHz": 125}}}, "structure": {"cell": {"a": 7.379, "c": 5.446}, "sites": [["Cs", "2e", 0, 0.5, 0.5], ["Mn", "1a", 0, 0, 0], ["Br", "1b", 0, 0, 0.5], ["Br", "4j", 0.2396, 0.2396, 0]], "relaxed_in": "r²SCAN+U+rVV10 (U = 1.7 eV on Mn)", "starting_structure": "a calculated one, made by putting other elements into a structure from the Materials Project or the Crystallography Open Database and relaxing it with the learned potential PET-OMat"}, "ground_state": {"method": "r²SCAN+U+rVV10", "program": "dft", "energy_above_hull_meV_per_atom": 36, "magnetic_order": "antiferromagnetic"}, "notes_on_the_results": {"notes": ["By Löwdin's projections, Br1's p orbital along the axis of Vzz holds 1.78 electrons, and the two across it 1.86 each on average; Br2's p orbital along the axis of Vzz holds 1.64 electrons, and the two across it 1.87 each on average. These counts move charge from anions to cations, so they compare only between sites with like neighbours, and to about 0.03 electron. In our tests such counts followed large changes of a gradient, but not always those of about 10%.", "The remaining notes are on the crystal's structure and ground state.", "The electrons with a U may settle in several states, and this is the lowest that a search found in this cell."]}, "run_times": {"this_property": ["r²SCAN+U+rVV10 single point with electric field gradients (16 atoms, 4×4×4 k-mesh, spin-polarised): 19 s on 16 vCPUs (AMD EPYC).", "r²SCAN+U+rVV10 single point (16 atoms, 4×4×4 k-mesh, spin-polarised): 32 s on 16 vCPUs (Intel Xeon).", "Together these used 14 vCPU-minutes."]}}